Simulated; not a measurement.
{"formula": "SrGa2S4", "space_group": "Fddd", "property": "a calculation that gave no result", "of": "relaxed structure and ground state", "method": {"name": "OFR2", "program": "VASP 6.6.1", "in_general": "The crystal is relaxed with density functional theory in VASP, a plane-wave PAW code, using OFR2, a meta-GGA functional that takes the density's Laplacian in place of the orbitals' kinetic energy, with spin. DFT starts from a learned potential's guess (PET-MAD or PET-OMat) where that lies near the starting structure, and from the starting structure too where the guess goes far. A few collinear magnetic orders are tried wherever a moment survives, and the relaxation keeps the starting symmetry unless such an order lowers it. All this is at 0 K, for perfectly ordered crystals, without zero-point energy, spin–orbit coupling, a Hubbard U or long-range dispersion forces. VASP gives the energies, forces and stresses, and our own optimiser moves the atoms and the cell, with the stress corrected for the finite cutoff. In our tests 14 of 17 magnets with up to four atoms gave a result, for 4 to 38 core-hours each, and most larger ones hadn't after three hours on 16 CPUs. Its stress missed its energy's slope by enough to move the volumes of elemental H, Mn and Fe by 4 to 5%, and its forces on Zr were noisy by up to 0.08 eV/Å. Two elements that it doesn't take here converged in it to energies that seem too low by over 0.1 eV per atom, and a compound could do the same."}, "notes": ["Its times may leave out other runs that it had begun."], "structure": {"relaxed_in": null, "starting_structure": "a calculated one from the Materials Project", "before_relaxation": {"space_group": "Fddd", "origin_choice": 2, "cell": {"a": 12.242, "b": 20.575, "c": 20.993}, "sites": [["Sr", "8a", 0.125, 0.125, 0.125], ["Sr", "8b", 0.125, 0.125, 0.625], ["Sr", "16g", 0.125, 0.125, 0.3733], ["Ga", "32h", 0.0857, 0.3034, 0.2499], ["Ga", "32h", 0.1235, 0.2628, 0.7504], ["S", "32h", 0.001, 0, 0.9179], ["S", "32h", 0.0011, 0.2503, 0.6683], ["S", "32h", 0.0061, 0.3452, 0.499], ["S", "32h", 0.0149, 0.0772, 0.751]]}}, "notes_on_the_results": {"notes": ["The electrons did not reach self-consistency."]}, "run_times": {"this_calculation": ["The learned potential PET-MAD, first guess at the structure, which DFT may not use (56 atoms): 9 s on 4 vCPUs (AMD EPYC).", "VASP, OFR2 single point, with its SCF unconverged, 2 runs (56 atoms, 4 k-points, spin-polarised, light settings): 84 min to 1.8 h each on 16 vCPUs.", "VASP, check of an input that wasn't run, unfinished: 2 s on 16 vCPUs (Intel Xeon).", "Together these used 52 vCPU-hours."]}}